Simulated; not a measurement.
{"property": "core-level binding energies and their shifts (XPS)", "surface": "amorphous SiO₂ with 4.1 OH per nm²", "species": "benzaldehyde (benzaldehyde), adsorbed whole. No atom of it is within bonding distance of the surface. It accepts 2 hydrogen bonds.", "structure_from": "r²SCAN+rVV10 in our DFT code relaxed it, after a search with a learned potential. It's the lowest structure found in which the adsorbate stays whole, but the search also met a lower product of a reaction. In that functional it lies at -1.34 eV from the clean slab and the free adsorbate.", "series": ["Core levels after adsorption of aldehydes and ketones on amorphous SiO₂ with 4.1 OH per nm², changing the groups on the carbonyl", "Core levels after adsorption of substituted benzenes on amorphous SiO₂ with 4.1 OH per nm², changing the substituent", "Core levels after adsorption of benzaldehyde on hydroxylated amorphous oxides, changing the oxide", "Core levels after adsorption of benzaldehyde on the metals, nitrides and oxides that meet in selective deposition, changing the surface", "Core levels after adsorption of benzaldehyde on amorphous SiO₂, changing how the surface is ended"], "slab": "The slab was cut from a glass that the learned potential PET-MAD-S 1.6 quenched from the melt, and that r²SCAN+rVV10 relaxed to zero stress. Its lower part is held, and the cut bonds there are capped with H or OH. That potential chose which silanols to condense, and annealed the top, and r²SCAN+rVV10 then chose among several forms. Here its cell has 61 O, 29 Si, 18 H and 7 C in all, on 1.45 nm², which makes 0.69 of the added species per nm². This is one patch of 1.5 nm² of one glass, whose sites differ from each other and from other patches'. It has strained small rings, and hollows about 5 Å deep. The clean face is metastable, as a rearranged form of a slab of 101 atoms lies about 1.6 eV lower in r²SCAN+rVV10.", "definition": "A binding energy is the energy that takes one electron out of that atom's core shell, with the other electrons relaxed and the nuclei held, as in the main line of an X-ray photoelectron spectrum (XPS). It counts from the clean face's vacuum level, with the substrate's own lines held where they are on the clean face, as spectra are aligned in practice. A measured spectrum counts from the sample's Fermi level, and so lies several eV lower, so it's the distances between the lines here, the substrate's included, that compare with one. A shift is this line less the other, so that a positive one is a higher binding energy. Its initial-state part is the change in the depth of the shell's Kohn–Sham level without a hole, and its final-state part is the rest, which is negative where the hole is better screened. Satellites, multiplets and vibrations are left out.", "method": "Plane-wave PAW DFT in VASP 6.6.1, in r²SCAN, HSE06 and PBEsol, all on that one structure, with a cutoff of 450 eV, real-space projectors, Gaussian smearing of 0.05 eV, the Γ point, and the Coulomb kernel cut off across the vacuum. The PAW files are O, Si_GW, H and C. Each energy is the difference of two self-consistent total energies, with and without the hole (ΔSCF). The hole is spherical and has no spin, and the rest of the core is frozen. The runs have no spin. The electron leaves the slab. Our own classical correction turns the thin slab, with a hole in every cell, into a thick solid with one hole. It treats the hole as a charge in a layered dielectric (after Komsa and Pasquarello, Phys. Rev. Lett. 110, 095505, 2013), whose permittivity is the slab's own answer to a field in r²SCAN. With a hole the bands' fillings are held, with few or no empty bands, so VASP's warnings of too few bands and of their order are expected. The energy is minimised until a step gains under 3 meV, or for at most 16 steps (twice, if those still gain over 30), in PBEsol from the ground state's orbitals, and then in each other functional from the last one's. That aims at the state which grows out of the ground state, though where the hole pulls an empty level down, electrons can drift into it. Charges are Bader's, from critic2, and count the hole's own. They're only a rough guide to a shift, since a hole makes its atom's basin swell, and the border between two atoms of one element moves easily. So a species' gain of Bader electrons overstates what the hole draws from the slab, most of all where its atom is bonded to the surface. A bond here is a distance within about 0.4 Å of the sum of two covalent radii.", "scale": "The calculation gives only differences, so each functional is made to match one measured line of each element, which no shift depends on: O 1s at 539.9 eV in H2O gas (as given by Ozaki et al., 2016); C 1s at 290.84 eV in CH4 gas (as given by Wang and Chong, 2025); Si 2p3/2 at 107.1 eV in SiH4 gas (our estimate from the 107.3 eV that Ozaki et al., 2016 give for Si 2p, which we take for the doublet's centre).", "known_errors": "Our lab check was on OH, water and small molecules on oxides, half of them on TiO₂. r²SCAN missed 14 measured shifts between two lines of one element in one sample by 0.30 eV on average, or 11% of their mean size (HSE06 by 0.31 eV and PBEsol by 0.29 eV), and by 1.1 at most, and had the right sign in 14 of the 14 of 0.2 eV or more. It missed 4 distances between lines of unlike elements by 0.34 eV on average, or 0.16% (HSE06 by 0.26 eV and PBEsol by 0.53 eV), and by 0.5 at most. That met our own marks. It had no case like this one, with such a species on this sort of substrate, so these values' errors may be larger. On the molecules by which we chose the PAW files, r²SCAN's shifts differed on average from those of all-electron PySCF, whose whole core relaxes, by 0.03 eV for O (2%; 8 molecules; 0.05 eV in the final-state part alone), 0.05 eV for C (1%; 10 molecules; 0.03 eV in the final-state part alone) and 0.18 eV for Si (7%; 6 molecules; 0.11 eV in the final-state part alone). In tests on a few insulators and semiconductors, a line moved by 0.03 eV on average and 0.16 at most with the holes twice as far apart, at the same coverage (21 holes, in PBEsol); by 0.03 eV on average and 0.10 at most with a thicker slab (9 holes, in PBEsol); by 0.01 eV on average and 0.08 at most with a finer k-mesh (15 holes, in PBEsol); by 0.03 eV on average and 0.13 at most with a cutoff of 600 eV and exact projectors (9 holes, in r²SCAN). Between our thin slabs of one compound, the distance of the substrate's own lines from each other varies by up to about 0.4 eV (0.7 in SrTiO₃). No shift of a surface species from a free molecule was checked against measurements, and such a one also has the error of the face's vacuum level. The lines are for this coverage, and include the field of the species in the other cells. In three PBEsol tests outside metals, a quarter of the coverage moved a line by 0.14 to 0.37 eV, or 14 to 27% of the species' change to the vacuum level. A line also depends on its structure: bonds 0.02 Å shorter moved one molecule's Hf 4f by 0.22 eV.", "substrate": {"about": "Its own lines are of a hole on one atom near the clean slab's middle, which is only 5 Å under its outermost atoms, moved by their initial-state shifts to the mean of that element's atoms there.", "binding_energy_eV": {"Si 2p3/2": {"r²SCAN": 108.86, "HSE06": 108.91, "PBEsol": 108.59}, "O 1s": {"r²SCAN": 538.2, "HSE06": 538.17, "PBEsol": 538.16}}, "standard_deviation_of_those_atoms'_levels_in_r²SCAN_eV": {"Si": 0.18, "O": 0.16}, "electronic_permittivity_in_the_slab's_middle_in_r²SCAN": 2.3, "change_of_the_vacuum_level_from_the_clean_face's_in_r²SCAN_eV": 0.1}, "lines": [{"line": "O 1s", "atom": "O1", "which_is": "O in benzaldehyde (which has no bond to the surface), bonded to C", "atoms_like_it_with_itself": 1, "bond_lengths_ang": {"C": [1.23]}, "hydrogen_bonds": ["accepted from O, 1.75 Å from the H", "accepted from O, 1.70 Å from the H"], "height_over_the_clean_face's_outermost_heavy_atom_ang": -0.1, "binding_energy_eV": {"r²SCAN": 538.03, "HSE06": 537.99, "PBEsol": 538.09}, "shifts": [{"from": "the substrate's own line", "eV": {"r²SCAN": -0.18, "HSE06": -0.18, "PBEsol": -0.07}, "initial-state_part_in_r²SCAN_eV": 0.46, "final-state_part_in_r²SCAN_eV": -0.64}, {"from": "free benzaldehyde's O bonded to C", "eV": {"r²SCAN": 0.63, "HSE06": 0.59, "PBEsol": 0.6}, "initial-state_part_in_r²SCAN_eV": 1.51, "final-state_part_in_r²SCAN_eV": -0.88}], "in_r²SCAN": {"bader_charge_without_and_with_the_hole_e": [-1.19, -0.71], "species'_gain_of_bader_electrons_with_the_hole": 0.11, "correction_for_the_hole's_images_already_included_eV": 2.3}}, {"line": "C 1s", "atom": "C2", "which_is": "C in benzaldehyde (which has no bond to the surface), bonded to H, O and C", "atoms_like_it_with_itself": 1, "bond_lengths_ang": {"H": [1.1], "O": [1.23], "C": [1.44]}, "height_over_the_clean_face's_outermost_heavy_atom_ang": -0.5, "binding_energy_eV": {"r²SCAN": 293.22, "HSE06": 293.44, "PBEsol": 293.1}, "shifts": [{"from": "free benzaldehyde's C bonded to H, O and C", "eV": {"r²SCAN": 0.19, "HSE06": 0.2, "PBEsol": 0.12}, "initial-state_part_in_r²SCAN_eV": 1.24, "final-state_part_in_r²SCAN_eV": -1.05}], "in_r²SCAN": {"bader_charge_without_and_with_the_hole_e": [0.9, -0.21], "species'_gain_of_bader_electrons_with_the_hole": 0.09, "correction_for_the_hole's_images_already_included_eV": 2.29}}, {"line": "C 1s", "atom": "C3", "which_is": "C in benzaldehyde (which has no bond to the surface), bonded to H and 2 C", "atoms_like_it_with_itself": 5, "bond_lengths_ang": {"H": [1.08], "C": [1.39, 1.39]}, "height_over_the_clean_face's_outermost_heavy_atom_ang": -0.2, "binding_energy_eV": {"r²SCAN": 290.24, "HSE06": 290.27, "PBEsol": 290.26}, "shifts": [{"from": "free benzaldehyde's C bonded to H and 2 C (the mean of 5 such atoms, at 290.73 eV in r²SCAN, which lie from 290.63 to 290.79)", "eV": {"r²SCAN": -0.5, "HSE06": -0.5, "PBEsol": -0.56}, "initial-state_part_in_r²SCAN_eV": 0.31, "final-state_part_in_r²SCAN_eV": -0.81}], "in_r²SCAN": {"bader_charge_without_and_with_the_hole_e": [0.02, -1.22], "species'_gain_of_bader_electrons_with_the_hole": 0.07, "range_of_the_like_atoms'_initial-state_shifts_from_this_one_eV": [-0.09, 0.25], "correction_for_the_hole's_images_already_included_eV": 2.3}}, {"line": "C 1s", "atom": "C4", "which_is": "C in benzaldehyde (which has no bond to the surface), bonded to 3 C", "atoms_like_it_with_itself": 1, "bond_lengths_ang": {"C": [1.4, 1.4, 1.44]}, "height_over_the_clean_face's_outermost_heavy_atom_ang": -0.4, "binding_energy_eV": {"r²SCAN": 290.73, "HSE06": 290.75, "PBEsol": 290.79}, "shifts": [{"from": "free benzaldehyde's C bonded to 3 C", "eV": {"r²SCAN": -0.05, "HSE06": -0.08, "PBEsol": -0.1}, "initial-state_part_in_r²SCAN_eV": 0.64, "final-state_part_in_r²SCAN_eV": -0.69}], "in_r²SCAN": {"bader_charge_without_and_with_the_hole_e": [0.06, -1.27], "species'_gain_of_bader_electrons_with_the_hole": 0.08, "correction_for_the_hole's_images_already_included_eV": 2.3}}], "agreement_of_the_functionals": {"shifts_whose_sign_they_agree_on": 3, "shifts_whose_sign_they_disagree_on": 0, "other_shifts_within_0.1_eV_of_zero_in_one_or_more": 2, "their_mean_span": "0.07 eV, or 22% of the shifts' mean size"}, "clean_face's_top_atoms'_binding_energies_in_r²SCAN_eV": ["O bonded to H and Si, 0.0 Å deep: 537.80", "O bonded to H and Si, 0.4 Å deep: 538.92", "O bonded to 2 Si, 2.8 Å deep: 538.15"], "structure": {"about": "In Å, with z along the outward normal. The atoms with lines are numbered, and the rest of the species and the slab's nearest atoms follow.", "cell_ang": [[12.048, 0.0, 0.0], [-0.184, 12.041, 0.0], [0.0, 0.0, 22.0]], "atoms": ["O1 0.00 0.00 0.00", "C2 1.17 -0.01 -0.38", "C3 3.82 3.26 -0.10", "C4 2.09 1.10 -0.24", "C 1.77 2.20 0.57", "C 2.64 3.27 0.65", "C 4.14 2.17 -0.90", "C 3.29 1.08 -0.96", "H 1.57 -0.92 -0.86", "H 0.85 2.19 1.15", "H 2.41 4.11 1.28", "H 4.50 4.09 -0.05", "H 5.05 2.17 -1.49", "H 3.53 0.22 -1.58", "H -0.91 1.43 -0.06", "H -0.90 -1.50 -0.10", "O -5.40 4.40 -0.73", "H -5.43 5.34 -0.97", "O -1.55 2.18 -0.15", "O -1.31 -2.37 -0.29", "O -4.66 2.91 -2.86", "H -5.05 0.60 -0.01", "Si -4.32 3.38 -1.32", "O -4.27 2.06 -0.37", "O 1.20 10.79 -3.82", "O -5.47 -0.38 -2.54", "O -0.36 4.56 -0.60", "O 0.98 13.44 -3.42", "O 1.42 4.03 -2.36", "O 1.75 6.33 -1.16", "O 2.21 8.47 -2.77", "O -6.37 -2.39 -1.11", "O -5.29 -0.34 0.11", "Si -1.38 3.42 -1.17", "O -6.20 4.83 -3.56", "O -1.88 -1.32 -2.65"]}, "run_times": ["the ground state of a slab in VASP, in PBEsol and then r²SCAN and then HSE06, with its answer to a field (115 atoms): 1,018 s on 16 vCPUs (Intel Xeon).", "a core hole of a slab in VASP, in PBEsol and then r²SCAN and then HSE06, 4 runs (115 atoms): 514 to 540 s each on 16 vCPUs (AMD EPYC, Intel Xeon)."]}